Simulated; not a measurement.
{"material": "amorphous Ti₃₀Sc₂₅Ta₂₃Al₂₂ oxide", "family": "amorphous high-κ oxides", "design": {"base": "Ti", "second": "Sc", "second_percent": 25, "third": "Ta", "third_percent": 23, "fourth": "Al", "fourth_percent": 22, "nitrogen": 0}, "nominal_atomic_percent": {"Al": 7.64, "O": 65.28, "Sc": 8.68, "Ta": 7.99, "Ti": 10.42}, "method": "One cell of this glass, which learned potentials quenched from the melt and DFT then relaxed. One cell's values scatter about the glass's. Springs kept the hot anions from pairing. So fast a quench leaves more disorder than a real glass has, and the composition may really crystallise or unmix. VASP then calculated the cells in r²SCAN+rVV10 at one k-point, without spin. A cell counts as relaxed if no force is over 0.15 eV/Å. A learned potential proposes how the ions follow a strain or a field, and directions in which it slides are pinned. That can leave one cell's modulus a fifth too high. The moduli are Voigt's averages, an upper bound. Neighbours are counted within 1.32 times the cation's usual distance to its three nearest anions, and their means are over the cations. The mean bond length averages each kind of bond's median. The formation energy is from the elements' crystals and molecules, whose runs had their own cutoff and k-meshes, with no correction. The electrons' responses are plain r²SCAN's. The spectrum is of independent electrons on a finer mesh, with the empty bands raised by HSE06's shift. Tauc's line is fitted where α is 30,000 to 200,000 per cm, and no gap is given where it ends well below the cells' lowest transitions. The index is at 633 nm, from ε∞ in a finite field, with that spectrum's dispersion.", "check_against_measurements": {"summary": "Against measurements on dense films and bulk glasses of oxides and oxynitrides, this method's mean error, and its root-mean-square error in a change, were: density 1% low and 5% (45 cases); Young's modulus 18% low and 21% (29 cases); index 1% high and 3% (34 cases); dielectric constant κ 3% low and 37% (76 cases); Tauc gap 13% low and 23% (31 cases, and 1 with no value). Over amorphous materials of all sorts, they were 1% high and 2% for 50 bond lengths, and 1% high and 13% for 53 coordination numbers. No formation energy or thermal conductivity was compared.", "properties": {"density": {"bar": "met", "least_change_taken_as_resolved": "12%"}, "Young's modulus": {"bar": "missed, with an error in a change of 21% (23% among films), against a bar of 11% and 64% for predicting no change", "least_change_taken_as_resolved": "26%"}, "refractive index": {"bar": "missed, with an error in a change of 4.1% among films, against a bar of 3.5% and 19% for predicting no change", "least_change_taken_as_resolved": "7%"}, "dielectric constant κ": {"bar": "missed, with an error in a change of 37% (45% among films), against a bar of 15% and 90% for predicting no change", "least_change_taken_as_resolved": "57%"}, "Tauc gap": {"bar": "missed, with an error in a change of 23%, against a bar of 9% and 39% for predicting no change", "least_change_taken_as_resolved": "26%"}, "mean bond length": {"bar": "missed, with an error in a change of 2.7% among films, against a bar of 2% and 22% for predicting no change", "least_change_taken_as_resolved": "4%"}, "mean coordination number": {"bar": "missed, with an error in a change of 13% (15% among films), against a bar of 10% and 69% for predicting no change", "least_change_taken_as_resolved": "17%"}}}, "atoms_in_the_cell": {"Al": 8, "O": 66, "Sc": 8, "Ta": 8, "Ti": 11}, "density_g_per_cm3": 4.912, "youngs_modulus_gpa": 131.758, "mean_coordination": 5.686, "mean_bond_length_angstrom": 1.977, "formation_energy_ev_per_atom": -3.317, "static_dielectric_constant": 18.613, "refractive_index": 2.105, "tauc_gap_ev": 4.258, "bulk_modulus_gpa": 99.175, "shear_modulus_gpa": 51.525, "electronic_dielectric_constant": 4.246, "hse06_gap_between_levels_at_gamma_ev": 4.228, "failures": [], "structure_from_the_learned_potential": {"cubic_cell_side_angstrom": 10.705, "positions_angstrom": {"Al": [[3.791, 0.465, 3.693], [0.928, 8.499, 5.393], [1.318, 10.478, 3.04], [8.207, 4.421, 2.238], [3.655, 8.328, 7.417], [4.585, 5.385, 7.981], [7.427, 4.38, 7.456], [2.499, 10.459, 9.041]], "O": [[3.647, 2.215, 3.276], [4.878, 8.679, 6.094], [3.291, 7.064, 2.823], [2.56, 7.978, 5.952], [8.588, 5.6, 7.946], [9.438, 9.38, 4.479], [4.64, 7.133, 8.36], [7.041, 9.565, 2.976], [8.202, 2.839, 6.941], [10.57, 0.138, 2.121], [5.272, 6.728, 4.486], [4.048, 10.005, 8.066], [8.379, 7.275, 3.226], [2.086, 5.237, 4.88], [1.767, 1.006, 7.974], [5.258, 0.729, 2.355], [7.596, 7.743, 10.156], [10.321, 4.507, 5.66], [2.088, 0.499, 4.518], [3.148, 5.433, 0.88], [2.875, 5.297, 7.836], [8.666, 10.476, 10.159], [7.243, 3.202, 1.451], [0.446, 10.039, 6.18], [1.393, 3.577, 3.201], [2.722, 0.14, 2.117], [2.027, 8.686, 8.458], [10.455, 1.803, 5.988], [4.568, 4.246, 9.379], [2.369, 2.803, 5.884], [1.006, 0.046, 10.141], [7.962, 4.996, 5.569], [8.792, 5.612, 1.094], [5.67, 9.762, 0.184], [5.793, 4.864, 6.811], [8.656, 1.294, 4.554], [0.67, 6.222, 2.456], [6.327, 1.642, 10.223], [7.214, 3.677, 9.072], [6.068, 1.056, 7.815], [1.258, 6.369, 10.103], [6.813, 5.346, 2.94], [1.056, 3.609, 8.539], [9.559, 8.065, 7.565], [10.101, 8.507, 9.787], [1.285, 8.868, 3.722], [0.443, 6.267, 7.355], [9.44, 4.007, 3.401], [7.311, 10.103, 5.691], [8.818, 0.033, 7.645], [4.299, 9.367, 3.56], [4.75, 0.674, 5.244], [6.154, 5.593, 0.359], [1.858, 2.784, 0.089], [6.94, 3.195, 4.413], [9.757, 2.15, 9.696], [10.59, 7.077, 4.961], [6.553, 9.364, 8.501], [5.848, 7.639, 1.623], [3.521, 8.052, 0.182], [3.669, 0.725, 10.074], [4.631, 4.367, 3.857], [7.782, 7.453, 5.832], [9.09, 8.588, 1.371], [4.684, 3.251, 1.157], [0.906, 8.561, 1.172]], "Sc": [[10.353, 7.92, 2.906], [5.716, 2.631, 2.877], [4.849, 5.797, 2.149], [8.037, 1.69, 8.797], [3.249, 1.756, 1.119], [5.529, 7.896, 10.055], [1.425, 4.504, 6.787], [2.483, 4.548, 9.814]], "Ta": [[6.077, 3.738, 10.584], [7.766, 7.144, 1.272], [2.256, 7.144, 1.141], [9.258, 6.378, 6.395], [5.655, 10.412, 6.517], [0.571, 7.508, 8.748], [10.246, 9.972, 0.479], [8.837, 3.084, 5.13]], "Ti": [[2.873, 3.573, 4.282], [5.398, 0.292, 9.508], [0.77, 2.062, 9.448], [5.567, 9.637, 2.081], [0.505, 5.021, 3.834], [3.865, 7.859, 4.483], [9.298, 0.071, 5.824], [8.386, 9.165, 8.779], [1.387, 1.103, 6.152], [7.811, 8.622, 4.413], [6.211, 5.1, 4.756]]}}, "structure_relaxed_by_dft": {"cubic_cell_side_angstrom": 10.682, "positions_angstrom": {"Al": [[3.775, 0.473, 3.692], [0.923, 8.456, 5.367], [1.308, 10.463, 3.026], [8.228, 4.391, 2.217], [3.629, 8.303, 7.396], [4.592, 5.363, 7.982], [7.445, 4.364, 7.445], [2.477, 10.427, 9.035]], "O": [[3.668, 2.226, 3.292], [4.863, 8.652, 6.085], [3.29, 7.033, 2.824], [2.554, 7.947, 5.925], [8.633, 5.56, 7.946], [9.374, 9.309, 4.463], [4.607, 7.113, 8.355], [6.986, 9.557, 2.986], [8.213, 2.818, 6.94], [10.52, 0.139, 2.134], [5.33, 6.755, 4.418], [4.022, 9.983, 8.043], [8.323, 7.263, 3.184], [2.091, 5.242, 4.879], [1.757, 1.007, 7.964], [5.229, 0.737, 2.314], [7.564, 7.729, 10.087], [10.323, 4.487, 5.652], [2.091, 0.492, 4.507], [3.163, 5.466, 0.846], [2.884, 5.263, 7.826], [8.57, 10.465, 10.125], [7.263, 3.169, 1.444], [0.438, 10.0, 6.148], [1.418, 3.579, 3.19], [2.706, 0.179, 2.107], [2.015, 8.666, 8.435], [10.442, 1.804, 5.953], [4.575, 4.232, 9.384], [2.356, 2.795, 5.874], [0.991, 0.043, 10.121], [7.98, 4.952, 5.572], [8.812, 5.582, 1.075], [5.671, 9.748, 0.176], [5.815, 4.877, 6.813], [8.63, 1.253, 4.539], [0.678, 6.234, 2.454], [6.251, 1.67, 10.234], [7.23, 3.662, 9.061], [6.054, 1.058, 7.814], [1.258, 6.387, 10.097], [6.821, 5.299, 2.914], [1.031, 3.61, 8.535], [9.515, 8.042, 7.529], [10.066, 8.55, 9.733], [1.264, 8.852, 3.701], [0.465, 6.277, 7.317], [9.436, 3.994, 3.405], [7.291, 10.037, 5.693], [8.802, 0.036, 7.622], [4.258, 9.354, 3.54], [4.767, 0.665, 5.217], [6.188, 5.602, 0.353], [1.9, 2.787, 0.09], [6.946, 3.189, 4.426], [9.745, 2.102, 9.722], [10.56, 7.039, 4.93], [6.503, 9.347, 8.461], [5.829, 7.618, 1.606], [3.499, 8.113, 0.209], [3.641, 0.715, 10.061], [4.643, 4.381, 3.912], [7.73, 7.378, 5.802], [9.04, 8.575, 1.328], [4.702, 3.358, 1.248], [0.872, 8.566, 1.161]], "Sc": [[10.285, 7.936, 2.886], [5.742, 2.608, 2.905], [4.837, 5.738, 2.127], [8.026, 1.673, 8.784], [3.299, 1.784, 1.14], [5.486, 7.888, 10.034], [1.422, 4.491, 6.785], [2.478, 4.549, 9.803]], "Ta": [[6.087, 3.717, 10.574], [7.735, 7.086, 1.228], [2.233, 7.16, 1.152], [9.255, 6.353, 6.374], [5.638, 10.381, 6.518], [0.551, 7.5, 8.732], [10.176, 9.986, 0.473], [8.849, 3.053, 5.125]], "Ti": [[2.883, 3.586, 4.294], [5.361, 0.299, 9.488], [0.783, 2.061, 9.446], [5.529, 9.609, 2.064], [0.515, 5.023, 3.822], [3.87, 7.833, 4.461], [9.26, 0.032, 5.795], [8.334, 9.132, 8.756], [1.38, 1.088, 6.137], [7.731, 8.562, 4.403], [6.234, 5.116, 4.742]]}}, "run_times": ["melt and quench on the learned potential PET-MAD-S 1.6 (with VASP's single points, to correct its pressure), 6 runs (98 to 101 atoms): 4,582 to 9,138 s each on 4 vCPUs (AMD EPYC).", "r²SCAN+rVV10 relaxation in VASP, 6 runs (98 to 101 atoms): 620 to 3,118 s each on 16 vCPUs (AMD EPYC, Intel Xeon).", "r²SCAN response to a field in VASP, 4 runs (98 to 101 atoms): 882 to 2,465 s each on 16 vCPUs (AMD EPYC, Intel Xeon).", "r²SCAN+rVV10 force constants in VASP, 4 runs (98 to 101 atoms): 663 to 1,419 s each on 16 vCPUs (AMD EPYC, Intel Xeon).", "r²SCAN+rVV10 elastic constants in VASP, 6 runs (98 to 101 atoms): 934 to 3,015 s each on 16 vCPUs (AMD EPYC).", "HSE06 levels in VASP, 4 runs (98 to 101 atoms): 224 to 317 s each on 16 vCPUs (AMD EPYC).", "r²SCAN optical spectrum in VASP, 4 runs (98 to 101 atoms): 511 to 964 s each on 16 vCPUs (AMD EPYC, Intel Xeon)."]}